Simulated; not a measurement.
{"reaction": "MnCl(CO)5 → Mn(CO)5 + Cl", "what": "Loss of Cl from pentacarbonylchloromanganese as a radical, in the gas", "ligands": {"CO": "carbonyl"}, "about": "Each species is calculated as one uncharged molecule in vacuum, in its lowest form found, whatever its form in a real solid, liquid or vapour. Molecules are chosen to fill series, and some have never been made.", "series": ["Loss of X from Mn(CO)5X as a radical, in the gas"], "method": {"program": "The DFT code, in Gaussian basis sets, with all electrons and scalar relativity (X2C).", "structures": "Shapes, conformers and spins were searched with the learned potential OrbMol-v2. The lowest few of each spin were then relaxed in PBE0-D3(BJ), which also gave the harmonic vibrations. That used x2c-TZVPPall on C and H, and the energies' basis on other atoms.", "energies": "Single points on those structures, each with a search for lower electronic states, in x2c-TZVPPall (quadruple zeta from K on) with added diffuse functions, and with no counterpoise correction. Open shells are unrestricted, and so is a singlet where that lowers it. Each species has the spin that is lowest in ωB97M-V, which is the main method. ωB97M(2) is a double hybrid. Its second-order term can fail badly for a partly filled d shell, above all in the first row.", "CCSD(T)": "On restricted Hartree–Fock orbitals, in x2c-TZVPPall, plus MP2's change on going to x2c-QZVPPall with added diffuse functions. Hf to Hg instead have cc-pwCVTZ-PP and cc-pwCVQZ-PP, with core potentials. The valence is correlated, with any shells just under it, and the rest is frozen. It isn't extrapolated to a complete basis.", "thermal_terms": "An ideal gas at 1 bar, of rigid rotors with PBE0-D3(BJ)'s unscaled harmonic vibrations. The entropy of modes under about 100 cm⁻¹ is damped by Grimme's formula. Only one conformer counts, so entropies and free energies of floppy molecules are rough. All the methods share these terms, and the spin–orbit shift.", "charges_and_bond_orders": "Intrinsic charges and spin populations come from the DFT code's own form of intrinsic atomic orbitals, and bond orders are Wiberg–Mayer indices in similar orbitals.", "spin_orbit_coupling": "Only degenerate radicals' first-order lowering is counted, from their PBE0 orbitals, or for a free atom from the DFT code's built-in PBE atom."}, "check_against_measurements": "On 30 measured transition metals' bond enthalpies (nearly all to F, Cl or methyl, and none of them to Zr or Hf), ωB97M-V is off by a mean of 18 kJ/mol (4.8%), and passes the marks that were set beforehand. Its changes between like molecules are 23% off, and 47 of the 49 clear ones have the right sign. The other methods' mean errors are PBE0-D3(BJ) 3.7%, r²SCAN-D4 6.2%, ωB97M(2) 5.3%, CCSD(T) 3.8% on 25. CCSD(T)'s leaves out 1 case with a free Cu atom or opposed spins, withheld by a rule made after this check showed that such values can be far off.", "check_of_the_search": "Of 139 random reactions that were searched again, with 2.5 times the effort and other random starts, 0 of 263 species and 2 of 32 saddles came out over 4 kJ/mol lower. The largest fall in a barrier was 41 kJ/mol (13%). The reaction enthalpies moved by a mean of 0.1 kJ/mol (0.04%). That leaves out 1 whose repeat hadn't ended.", "doubts": ["Some of these results are doubtful; see the notes after them."], "products_less_reactants": {"enthalpy_at_298_K_kJ_per_mol": {"ωB97M-V": 327.9, "PBE0-D3(BJ)": 298.1, "r²SCAN-D4": 298.0, "ωB97M(2)": 303.4, "CCSD(T)": 316.1}, "agreement": "The 5 values agree on its sign. They span 30 kJ/mol, or 9% of ωB97M-V's.", "its_parts_kJ_per_mol": {"ωB97M-V electronic energy": 335.4, "spin–orbit shift": -3.7, "PBE0-D3(BJ) zero-point energy": -5.7, "heating to 298 K": 1.8}, "PBE0-D3(BJ)_entropy_at_298_K_J_per_mol_K": 138, "ωB97M-V_Gibbs_energy_at_1_bar_kJ_per_mol": {"298 K": 287, "500 K": 258, "700 K": 229}, "D3(BJ)_dispersion's_part_of_PBE0's_value_kJ_per_mol": 6.5}, "the_broken_bond_in_PBE0-D3(BJ)": {"ligand": "Cl", "distances_Å": {"Mn–Cl": 2.352}, "bond_order": 0.4, "relaxed_force_constant_N_per_m": 160, "ligand's_intrinsic_charge_e": -0.51, "ligand's_Bader_charge_e": -0.58, "electronic_energy_to_part_the_unrelaxed_fragments_kJ_per_mol": 313, "their_relaxation_afterwards_kJ_per_mol": {"the rest": -7, "the ligand": 0}}, "ceilings_on_the_rate": {"method": "A rough ceiling, as no path was searched: the equilibrium constant, times the rate at which the two products would rejoin if every collision of hard spheres 5 Å across did so, and at most kT/h. A barrier to rejoining, a change of spin or the need to line up makes the real rate lower, perhaps by powers of ten. It's the forward rate alone, in the high-pressure limit, so a small molecule at a reactor's pressure can be far slower, and a surface far faster. The rates aren't checked against measurements, and an error of 10 kJ/mol changes one 8-fold at 300 °C. The methods share their entropies, whose error can be tenfold too, and isn't in the spread.", "200 °C": {"log10_of_the_rate_per_s": {"ωB97M-V": -19.1, "PBE0-D3(BJ)": -15.8, "r²SCAN-D4": -15.8, "ωB97M(2)": -16.4, "CCSD(T)": -17.8}, "spread_across_methods_in_powers_of_ten": 3.3, "in_ωB97M-V": {"set_by": "the products' parting", "ΔH_kJ_per_mol": 328, "log10_of_the_prefactor_of_exp(−ΔH/RT)_per_s": 17.1}}, "300 °C": {"log10_of_the_rate_per_s": {"ωB97M-V": -12.8, "PBE0-D3(BJ)": -10.0, "r²SCAN-D4": -10.0, "ωB97M(2)": -10.5, "CCSD(T)": -11.7}, "spread_across_methods_in_powers_of_ten": 2.7, "in_ωB97M-V": {"set_by": "the products' parting", "ΔH_kJ_per_mol": 328, "log10_of_the_prefactor_of_exp(−ΔH/RT)_per_s": 17.1}}, "400 °C": {"log10_of_the_rate_per_s": {"ωB97M-V": -8.3, "PBE0-D3(BJ)": -6.0, "r²SCAN-D4": -6.0, "ωB97M(2)": -6.4, "CCSD(T)": -7.4}, "spread_across_methods_in_powers_of_ten": 2.3, "in_ωB97M-V": {"set_by": "the products' parting", "ΔH_kJ_per_mol": 328, "log10_of_the_prefactor_of_exp(−ΔH/RT)_per_s": 17.1}}}, "species": [{"species": "MnCl(CO)5", "name": "pentacarbonylchloromanganese", "formula": "C5ClMnO5", "spin": "singlet", "spins_tried": ["singlet", "triplet", "quintet"], "starts_relaxed": {"by the learned potential": 26, "by DFT, until clearly higher": 3}, "in_PBE0-D3(BJ)": {"bonds_to_the_centre": [{"ligand": "Cl", "count": 1, "distances_Å": {"Mn–Cl": 2.352}, "bond_order": 0.4, "relaxed_force_constant_N_per_m": 160, "ligand's_intrinsic_charge_e": -0.51}, {"ligand": "CO", "count": 4, "distances_Å": {"Mn–C": 1.858}, "bond_order": 0.7, "relaxed_force_constant_N_per_m": 222, "ligand's_intrinsic_charge_e": 0.02}, {"ligand": "CO", "count": 1, "distances_Å": {"Mn–C": 1.799}, "bond_order": 0.92, "relaxed_force_constant_N_per_m": 299, "ligand's_intrinsic_charge_e": -0.06}], "angles_degrees": {"C–Mn–C": [90, 94, 171], "C–Mn–Cl": [86, 180]}, "centre's_charge_e": {"intrinsic": 0.48, "Bader": 1.06}, "dipole_moment_D": 3.2, "highest_filled_level_eV": -7.52, "orbital_gap_eV": 5.35, "zero_point_energy_kJ_per_mol": 118.4, "entropy_at_298_K_J_per_mol_K": 464, "strongest_harmonic_infrared_bands_[cm⁻¹,km/mol]": [[451, 63], [689, 426], [2116, 853], [2160, 2617], [2237, 39]], "atoms_Å": "Mn 0.000 0.000 0.000; Cl -1.621 -1.647 -0.436; C 1.090 -0.969 -1.150; O 1.728 -1.581 -1.854; C 1.241 1.260 0.333; O 2.025 2.057 0.544; C -1.283 0.773 1.098; O -2.086 1.217 1.758; C 0.529 -1.093 1.406; O 0.826 -1.780 2.252; C -0.722 0.897 -1.458; O -1.184 1.417 -2.348"}}, {"species": "Mn(CO)5", "name": "pentacarbonylmanganese", "formula": "C5MnO5", "spin": "doublet", "⟨S²⟩_in_ωB97M-V": 0.757, "spins_tried": ["doublet", "quartet"], "starts_relaxed": {"by the learned potential": 21, "by DFT, until clearly higher": 2}, "in_PBE0-D3(BJ)": {"bonds_to_the_centre": [{"ligand": "CO", "count": 4, "distances_Å": {"Mn–C": 1.841}, "bond_order": 0.79, "relaxed_force_constant_N_per_m": 255, "ligand's_intrinsic_charge_e": -0.08}, {"ligand": "CO", "count": 1, "distances_Å": {"Mn–C": 1.802}, "bond_order": 0.86, "relaxed_force_constant_N_per_m": 282, "ligand's_intrinsic_charge_e": -0.11}], "angles_degrees": {"C–Mn–C": [89, 96, 167]}, "centre's_charge_e": {"intrinsic": 0.44, "Bader": 0.93}, "centre's_intrinsic_spin_population": 0.58, "dipole_moment_D": 0.68, "highest_filled_level_eV": -6.46, "orbital_gap_eV": 2.96, "zero_point_energy_kJ_per_mol": 112.8, "entropy_at_298_K_J_per_mol_K": 437, "strongest_harmonic_infrared_bands_[cm⁻¹,km/mol]": [[476, 51], [562, 4], [677, 230], [688, 122], [2100, 4648]], "atoms_Å": "Mn 0.000 0.000 0.000; C 1.681 0.532 -0.528; O 2.715 0.863 -0.866; C -0.829 0.385 -1.553; O -1.353 0.628 -2.535; C -1.492 -0.619 0.882; O -2.421 -0.999 1.416; C -0.251 1.648 0.781; O -0.411 2.669 1.254; C 0.440 -1.736 -0.426; O 0.706 -2.806 -0.701"}}, {"species": "Cl", "name": "chlorine atom", "formula": "Cl", "smiles": "[Cl]", "spin": "doublet", "⟨S²⟩_in_ωB97M-V": 0.752}], "notes_on_the_results": {"doubts": ["CCSD(T) is unsure for Mn(CO)5, whose T1 diagnostic is 0.041."]}, "run_times": ["search over shapes, conformers and spins, with the learned potential OrbMol-v2, 2 runs (11 to 12 atoms): 71 to 104 s each on 4 vCPUs (AMD EPYC).", "PBE0-D3(BJ) relaxations and vibrations, in the DFT code, 2 runs (11 to 12 atoms): 426 to 958 s each on 8 vCPUs (AMD EPYC).", "single points in four functionals, with PBE0's charges and bond orders, in the DFT code, 2 runs (11 to 12 atoms): 73 to 172 s each on 8 vCPUs (AMD EPYC).", "PBE0-D3(BJ) relaxations and vibrations, in the DFT code (1 atoms): 5 s on 4 vCPUs (Intel Xeon).", "single points in four functionals, with PBE0's charges and bond orders, in the DFT code (1 atoms): 7 s on 4 vCPUs (Intel Xeon).", "CCSD(T) in a triple-zeta basis, and MP2 in a quadruple-zeta one, in the DFT code (12 atoms): 1,089 s on 16 vCPUs (Intel Xeon).", "CCSD(T) in a triple-zeta basis, and MP2 in a quadruple-zeta one, in the DFT code, in which at least one calculation stopped for want of memory (11 atoms): 581 s on 16 vCPUs (AMD EPYC).", "CCSD(T) in a triple-zeta basis, and MP2 in a quadruple-zeta one, in the DFT code (11 atoms): 1,425 s on 32 vCPUs (AMD EPYC).", "CCSD(T) in a triple-zeta basis, and MP2 in a quadruple-zeta one, in the DFT code (1 atoms): 4 s on 4 vCPUs (AMD EPYC).", "PBE0-D3(BJ) single points of the two unrelaxed fragments, in the DFT code (11 atoms): 13 s on 4 vCPUs (AMD EPYC)."]}